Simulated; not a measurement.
{"material": "amorphous Al₀.₇Si₀.₃O₁N₀.₄₃ on GaN", "family": "amorphous insulators on GaN and silicon carbide", "design": {"channel": "GaN", "host": "Al", "guest": "Si", "share": 0.3, "nitrogen": 0.3}, "what": "one periodic stack of amorphous Al₀.₇Si₀.₃O₁N₀.₄₃ and GaN(0001), with two interfaces", "formula": "Al37Ga120H18N145O59Si16", "method": "Quenched from the melt with the learned potential PET-MAD, and partly relaxed in r²SCAN with the channel's inner planes held. The barriers use this stack's line-up, HSE06 edges for the channel, and dielectric-dependent PBE0 edges for the vibrating glass. The channel is two mirrored halves, whose backs are capped with hydrogen and face each other across a gap.", "check_against_measurements": {"summary": "Barriers for holes were compared with 18 photoemission values from three groups, mostly of simple oxides on GaN. A change of insulator within one group's values was 0.63 eV off, against 1.03 eV for predicting no change, but among the metal oxides alone it was hardly better than predicting no change. Barriers for electrons failed the same check (1.6 eV off, no better than no change), and oxynitrides, the interface's own dipole and the other properties are unchecked.", "properties": {"barrier for holes": {"bar": "missed, with an error in a change of 0.63 eV, where 0.5 was allowed and predicting no change gives 1.03", "least_change_taken_as_resolved": "0.65 eV"}}, "failed": {"barrier for electrons": "an error in a change of 1.63 eV, against a bar of 0.50 and 1.60 for predicting no change"}}, "known_limit": "Against 12 measured cases on GaN and SiC, ten of this method's conduction edges were within about 0.8 eV, as often high as low. MgO's was about 3 eV too low, and that of an oxide of Al and Ti 1.5 eV too high. So a change in the barrier for electrons between insulators was no better than predicting none.", "caveats": ["By our own rule, a cell is partly crystallised if its cations' strongest Bragg peak is over half a perfect crystal's. Glassy ones have 0.15 to 0.4 of it, and some lie between.", "The hybrid's gaps of these glasses can miss those of real films by about 2 eV either way. Silica's is 9.9 eV against a measured 8.9 (Afanas'ev and Stesmans, 2000), and MgO's barriers on GaN are 2.3 eV for holes and 0.1 for electrons, against a measured 1.2 and 2.8 (Supardan and colleagues, 2019)."], "against_photoemission": "This very pair wasn't compared. In the check's Al₂O₃ on GaN, the insulator's conduction edge over the channel's valence edge is 0.13 eV above the median of 3 series of measurements (whose values span 0.8 eV), and the barrier for holes is within 0.1 eV of the median of 2 series of measurements (whose values span 0.8 eV). Nitrogen moves the valence edge, and this design may miss by another amount.", "quench_ps": 13.8, "partly_crystallised": false, "strongest_bragg_peak_of_the_cations": 0.215, "barriers_ev": {"electrons": 2.309, "holes": 0.648}, "r2scan_gap_at_one_k_point_ev": 1.51, "largest_force_left_ev_angstrom": 0.054, "structure_from_learned_potential": {"lattice_angstrom": [[9.567, 5.524, 0.0], [-9.567, 5.524, 0.0], [0.0, 0.0, 45.693]], "sites_fractional": [["Ga", 0.013, 0.505, 0.615], ["Ga", 0.1714, 0.8372, 0.6106], ["Ga", 0.0024, 0.0002, 0.6169], ["Ga", 0.1677, 0.3297, 0.6158], ["Ga", 0.3389, 0.6661, 0.6146], ["Ga", 0.3381, 0.1734, 0.6109], ["Ga", 0.4996, 0.5025, 0.6132], ["Ga", 0.6726, 0.8362, 0.6099], ["Ga", 0.497, 0.9953, 0.6136], ["Ga", 0.6648, 0.3335, 0.6138], ["Ga", 0.8313, 0.6674, 0.6148], ["Ga", 0.8318, 0.1679, 0.6176], ["N", 0.1747, 0.6697, 0.5991], ["N", 0.3382, 0.0053, 0.5985], ["N", 0.1672, 0.1669, 0.5996], ["N", 0.3292, 0.4967, 0.5998], ["N", 0.5013, 0.8329, 0.5992], ["N", 0.5047, 0.3383, 0.5987], ["N", 0.6681, 0.6664, 0.5984], ["N", 0.8403, 0.0077, 0.6005], ["N", 0.6653, 0.1653, 0.6015], ["N", 0.8384, 0.4981, 0.6015], ["N", 0.9994, 0.8338, 0.5998], ["N", 0.0009, 0.3325, 0.6023], ["Ga", 0.1678, 0.6664, 0.5568], ["Ga", 0.3343, 0.0008, 0.5563], ["Ga", 0.1657, 0.1665, 0.5573], ["Ga", 0.3322, 0.4992, 0.5574], ["Ga", 0.4992, 0.8328, 0.5567], ["Ga", 0.501, 0.3343, 0.5565], ["Ga", 0.6671, 0.666, 0.5565], ["Ga", 0.8359, 0.0024, 0.5577], ["Ga", 0.6671, 0.1664, 0.5579], ["Ga", 0.8345, 0.5001, 0.558], ["Ga", 0.999, 0.8338, 0.5574], ["Ga", 0.0002, 0.333, 0.5584], ["N", 0.0, 0.5, 0.5432], ["N", 0.1667, 0.8333, 0.5432], ["N", 0.0, 0.0, 0.5432], ["N", 0.1667, 0.3333, 0.5432], ["N", 0.3333, 0.6667, 0.5432], ["N", 0.3333, 0.1667, 0.5432], ["N", 0.5, 0.5, 0.5432], ["N", 0.6667, 0.8333, 0.5432], ["N", 0.5, 0.0, 0.5432], ["N", 0.6667, 0.3333, 0.5432], ["N", 0.8333, 0.6667, 0.5432], ["N", 0.8333, 0.1667, 0.5432], ["Ga", 0.0, 0.5, 0.5004], ["Ga", 0.1667, 0.8333, 0.5004], ["Ga", 0.0, 0.0, 0.5004], ["Ga", 0.1667, 0.3333, 0.5004], ["Ga", 0.3333, 0.6667, 0.5004], ["Ga", 0.3333, 0.1667, 0.5004], ["Ga", 0.5, 0.5, 0.5004], ["Ga", 0.6667, 0.8333, 0.5004], ["Ga", 0.5, 0.0, 0.5004], ["Ga", 0.6667, 0.3333, 0.5004], ["Ga", 0.8333, 0.6667, 0.5004], ["Ga", 0.8333, 0.1667, 0.5004], ["N", 0.1667, 0.6667, 0.4864], ["N", 0.3333, 1.0, 0.4864], ["N", 0.1667, 0.1667, 0.4864], ["N", 0.3333, 0.5, 0.4864], ["N", 0.5, 0.8333, 0.4864], ["N", 0.5, 0.3333, 0.4864], ["N", 0.6667, 0.6667, 0.4864], ["N", 0.8333, 1.0, 0.4864], ["N", 0.6667, 0.1667, 0.4864], ["N", 0.8333, 0.5, 0.4864], ["N", 0.0, 0.8333, 0.4864], ["N", 1.0, 0.3333, 0.4864], ["Ga", 0.1667, 0.6667, 0.4435], ["Ga", 0.3333, 1.0, 0.4435], ["Ga", 0.1667, 0.1667, 0.4435], ["Ga", 0.3333, 0.5, 0.4435], ["Ga", 0.5, 0.8333, 0.4435], ["Ga", 0.5, 0.3333, 0.4435], ["Ga", 0.6667, 0.6667, 0.4435], ["Ga", 0.8333, 1.0, 0.4435], ["Ga", 0.6667, 0.1667, 0.4435], ["Ga", 0.8333, 0.5, 0.4435], ["Ga", 0.0, 0.8333, 0.4435], ["Ga", 1.0, 0.3333, 0.4435], ["N", 0.0, 0.5, 0.4295], ["N", 0.1667, 0.8333, 0.4295], ["N", 0.0, 0.0, 0.4295], ["N", 0.1667, 0.3333, 0.4295], ["N", 0.3333, 0.6667, 0.4295], ["N", 0.3333, 0.1667, 0.4295], ["N", 0.5, 0.5, 0.4295], ["N", 0.6667, 0.8333, 0.4295], ["N", 0.5, 0.0, 0.4295], ["N", 0.6667, 0.3333, 0.4295], ["N", 0.8333, 0.6667, 0.4295], ["N", 0.8333, 0.1667, 0.4295], ["Ga", 0.0, 0.5, 0.3867], ["Ga", 0.1667, 0.8333, 0.3867], ["Ga", 0.0, 0.0, 0.3867], ["Ga", 0.1667, 0.3333, 0.3867], ["Ga", 0.3333, 0.6667, 0.3867], ["Ga", 0.3333, 0.1667, 0.3867], ["Ga", 0.5, 0.5, 0.3867], ["Ga", 0.6667, 0.8333, 0.3867], ["Ga", 0.5, 0.0, 0.3867], ["Ga", 0.6667, 0.3333, 0.3867], ["Ga", 0.8333, 0.6667, 0.3867], ["Ga", 0.8333, 0.1667, 0.3867], ["N", 0.1667, 0.6667, 0.3727], ["N", 0.3333, 1.0, 0.3727], ["N", 0.1667, 0.1667, 0.3727], ["N", 0.3333, 0.5, 0.3727], ["N", 0.5, 0.8333, 0.3727], ["N", 0.5, 0.3333, 0.3727], ["N", 0.6667, 0.6667, 0.3727], ["N", 0.8333, 1.0, 0.3727], ["N", 0.6667, 0.1667, 0.3727], ["N", 0.8333, 0.5, 0.3727], ["N", 0.0, 0.8333, 0.3727], ["N", 1.0, 0.3333, 0.3727], ["H", 0.3333, 1.0, 0.3504], ["H", 0.1667, 0.1667, 0.3504], ["H", 0.3333, 0.5, 0.3504], ["H", 0.5, 0.8333, 0.3504], ["H", 0.6667, 0.6667, 0.3504], ["H", 0.6667, 0.1667, 0.3504], ["H", 0.8333, 0.5, 0.3504], ["H", 0.0, 0.8333, 0.3504], ["H", 1.0, 0.3333, 0.3504], ["Ga", 0.0005, 0.4927, 0.0011], ["Ga", 0.1657, 0.8335, 0.0007], ["Ga", 0.9956, 0.9935, 0.003], ["Ga", 0.1678, 0.3278, 0.0012], ["Ga", 0.3312, 0.6584, 0.0032], ["Ga", 0.3362, 0.1636, 0.9938], ["Ga", 0.5031, 0.4966, 0.0021], ["Ga", 0.66, 0.8259, 0.0042], ["Ga", 0.4913, 0.9889, 0.9985], ["Ga", 0.6726, 0.3356, 0.996], ["Ga", 0.8341, 0.661, 0.0], ["Ga", 0.836, 0.1673, 0.0028], ["N", 0.1661, 0.6651, 0.0131], ["N", 0.3317, 0.0006, 0.0133], ["N", 0.1684, 0.1593, 0.0126], ["N", 0.3341, 0.4944, 0.0158], ["N", 0.4948, 0.8271, 0.016], ["N", 0.5007, 0.3268, 0.0122], ["N", 0.6682, 0.6632, 0.0149], ["N", 0.829, 0.995, 0.0153], ["N", 0.6622, 0.1612, 0.0117], ["N", 0.835, 0.4956, 0.0145], ["N", 0.9989, 0.8287, 0.0153], ["N", 0.0034, 0.3296, 0.0161], ["Ga", 0.1662, 0.6667, 0.0569], ["Ga", 0.3333, 0.0013, 0.056], ["Ga", 0.1686, 0.166, 0.0561], ["Ga", 0.3336, 0.499, 0.0578], ["Ga", 0.4992, 0.8335, 0.058], ["Ga", 0.4999, 0.3308, 0.0555], ["Ga", 0.6672, 0.6658, 0.0575], ["Ga", 0.8332, 0.9998, 0.0579], ["Ga", 0.6652, 0.1664, 0.0557], ["Ga", 0.8327, 0.4987, 0.0566], ["Ga", 0.9997, 0.8321, 0.0574], ["Ga", 0.001, 0.3333, 0.0579], ["N", 0.0, 0.5, 0.0708], ["N", 0.1667, 0.8333, 0.0708], ["N", 0.0, 0.0, 0.0708], ["N", 0.1667, 0.3333, 0.0708], ["N", 0.3333, 0.6667, 0.0708], ["N", 0.3333, 0.1667, 0.0708], ["N", 0.5, 0.5, 0.0708], ["N", 0.6667, 0.8333, 0.0708], ["N", 0.5, 0.0, 0.0708], ["N", 0.6667, 0.3333, 0.0708], ["N", 0.8333, 0.6667, 0.0708], ["N", 0.8333, 0.1667, 0.0708], ["Ga", 0.0, 0.5, 0.1137], ["Ga", 0.1667, 0.8333, 0.1137], ["Ga", 0.0, 0.0, 0.1137], ["Ga", 0.1667, 0.3333, 0.1137], ["Ga", 0.3333, 0.6667, 0.1137], ["Ga", 0.3333, 0.1667, 0.1137], ["Ga", 0.5, 0.5, 0.1137], ["Ga", 0.6667, 0.8333, 0.1137], ["Ga", 0.5, 0.0, 0.1137], ["Ga", 0.6667, 0.3333, 0.1137], ["Ga", 0.8333, 0.6667, 0.1137], ["Ga", 0.8333, 0.1667, 0.1137], ["N", 0.1667, 0.6667, 0.1277], ["N", 0.3333, 1.0, 0.1277], ["N", 0.1667, 0.1667, 0.1277], ["N", 0.3333, 0.5, 0.1277], ["N", 0.5, 0.8333, 0.1277], ["N", 0.5, 0.3333, 0.1277], ["N", 0.6667, 0.6667, 0.1277], ["N", 0.8333, 1.0, 0.1277], ["N", 0.6667, 0.1667, 0.1277], ["N", 0.8333, 0.5, 0.1277], ["N", 0.0, 0.8333, 0.1277], ["N", 1.0, 0.3333, 0.1277], ["Ga", 0.1667, 0.6667, 0.1705], ["Ga", 0.3333, 1.0, 0.1705], ["Ga", 0.1667, 0.1667, 0.1705], ["Ga", 0.3333, 0.5, 0.1705], ["Ga", 0.5, 0.8333, 0.1705], ["Ga", 0.5, 0.3333, 0.1705], ["Ga", 0.6667, 0.6667, 0.1705], ["Ga", 0.8333, 1.0, 0.1705], ["Ga", 0.6667, 0.1667, 0.1705], ["Ga", 0.8333, 0.5, 0.1705], ["Ga", 0.0, 0.8333, 0.1705], ["Ga", 1.0, 0.3333, 0.1705], ["N", 0.0, 0.5, 0.1845], ["N", 0.1667, 0.8333, 0.1845], ["N", 0.0, 0.0, 0.1845], ["N", 0.1667, 0.3333, 0.1845], ["N", 0.3333, 0.6667, 0.1845], ["N", 0.3333, 0.1667, 0.1845], ["N", 0.5, 0.5, 0.1845], ["N", 0.6667, 0.8333, 0.1845], ["N", 0.5, 0.0, 0.1845], ["N", 0.6667, 0.3333, 0.1845], ["N", 0.8333, 0.6667, 0.1845], ["N", 0.8333, 0.1667, 0.1845], ["Ga", 0.0, 0.5, 0.2274], ["Ga", 0.1667, 0.8333, 0.2274], ["Ga", 0.0, 0.0, 0.2274], ["Ga", 0.1667, 0.3333, 0.2274], ["Ga", 0.3333, 0.6667, 0.2274], ["Ga", 0.3333, 0.1667, 0.2274], ["Ga", 0.5, 0.5, 0.2274], ["Ga", 0.6667, 0.8333, 0.2274], ["Ga", 0.5, 0.0, 0.2274], ["Ga", 0.6667, 0.3333, 0.2274], ["Ga", 0.8333, 0.6667, 0.2274], ["Ga", 0.8333, 0.1667, 0.2274], ["N", 0.1667, 0.6667, 0.2414], ["N", 0.3333, 1.0, 0.2414], ["N", 0.1667, 0.1667, 0.2414], ["N", 0.3333, 0.5, 0.2414], ["N", 0.5, 0.8333, 0.2414], ["N", 0.5, 0.3333, 0.2414], ["N", 0.6667, 0.6667, 0.2414], ["N", 0.8333, 1.0, 0.2414], ["N", 0.6667, 0.1667, 0.2414], ["N", 0.8333, 0.5, 0.2414], ["N", 0.0, 0.8333, 0.2414], ["N", 1.0, 0.3333, 0.2414], ["H", 0.3333, 1.0, 0.2637], ["H", 0.1667, 0.1667, 0.2637], ["H", 0.3333, 0.5, 0.2637], ["H", 0.5, 0.8333, 0.2637], ["H", 0.6667, 0.6667, 0.2637], ["H", 0.6667, 0.1667, 0.2637], ["H", 0.8333, 0.5, 0.2637], ["H", 0.0, 0.8333, 0.2637], ["H", 1.0, 0.3333, 0.2637], ["Si", 0.7073, 0.9055, 0.847], ["N", 0.1939, 0.3422, 0.9601], ["O", 0.2514, 0.1007, 0.8022], ["Si", 0.4755, 0.8043, 0.9474], ["O", 0.3369, 0.1788, 0.652], ["N", 0.9706, 0.6288, 0.7542], ["O", 0.5319, 0.6898, 0.749], ["Al", 0.71, 0.9717, 0.6754], ["N", 0.5859, 0.9618, 0.8584], ["Si", 0.5787, 0.1302, 0.7385], ["O", 0.3622, 0.6371, 0.9608], ["Al", 0.4356, 0.3902, 0.8893], ["Al", 0.67, 0.0844, 0.8906], ["O", 0.0108, 0.7005, 0.8064], ["O", 0.2406, 0.2186, 0.754], ["N", 0.8198, 0.1636, 0.6606], ["Al", 0.8499, 0.6049, 0.7846], ["N", 0.0435, 0.1622, 0.9144], ["O", 0.4873, 0.6145, 0.8104], ["Al", 0.3104, 0.9601, 0.9389], ["N", 0.3128, 0.4888, 0.7055], ["Al", 0.9537, 0.533, 0.7187], ["Al", 0.229, 0.5897, 0.683], ["O", 0.8461, 0.1616, 0.8727], ["O", 0.6755, 0.836, 0.6499], ["O", 0.9022, 0.3036, 0.7981], ["Al", 0.7464, 0.2698, 0.6787], ["N", 0.499, 0.5069, 0.6538], ["Al", 0.5008, 0.5473, 0.7235], ["Si", 0.1692, 0.5647, 0.8472], ["O", 0.0837, 0.485, 0.7096], ["O", 0.7514, 0.4297, 0.7919], ["Si", 0.4062, 0.0936, 0.8859], ["N", 0.4263, 0.9153, 0.9605], ["O", 0.1039, 0.4057, 0.8585], ["O", 0.6089, 0.7401, 0.8599], ["Al", 0.7152, 0.558, 0.9325], ["Si", 0.2779, 0.0134, 0.8263], ["Al", 0.6366, 0.7963, 0.9001], ["Al", 0.8481, 0.7505, 0.6924], ["Al", 0.8103, 0.9895, 0.9494], ["O", 0.0022, 0.8619, 0.913], ["O", 0.7671, 0.9439, 0.7516], ["N", 0.3197, 0.926, 0.8983], ["Si", 0.4564, 0.6135, 0.8444], ["Al", 0.6505, 0.5002, 0.6725], ["N", 0.9963, 0.7045, 0.7013], ["Al", 0.4115, 0.2847, 0.7419], ["Al", 0.1866, 0.0168, 0.6649], ["O", 0.3207, 0.0218, 0.691], ["Al", 0.5654, 0.609, 0.7787], ["N", 0.8496, 0.6742, 0.9595], ["N", 0.3486, 0.1536, 0.9497], ["O", 0.7597, 0.705, 0.784], ["N", 0.6578, 0.6374, 0.6991], ["O", 0.5076, 0.4585, 0.7566], ["Al", 0.5956, 0.8601, 0.7357], ["Si", 0.9119, 0.5571, 0.8762], ["Al", 0.0148, 0.6787, 0.6636], ["O", 0.8698, 0.5543, 0.9111], ["N", 0.6993, 0.3699, 0.9551], ["O", 0.7406, 0.9203, 0.8132], ["O", 0.0003, 0.0263, 0.7733], ["Si", 0.1532, 0.3936, 0.7249], ["N", 0.1777, 0.8479, 0.6522], ["Al", 0.945, 0.3398, 0.8751], ["N", 0.5682, 0.165, 0.9021], ["Al", 0.9328, 0.0272, 0.7326], ["N", 0.7476, 0.9881, 0.913], ["O", 0.9395, 0.35, 0.9142], ["O", 0.5763, 0.421, 0.9115], ["Al", 0.3911, 0.8136, 0.8817], ["O", 0.0565, 0.2236, 0.7141], ["Al", 0.3408, 0.3786, 0.6756], ["O", 0.2595, 0.7052, 0.7616], ["O", 0.8333, 0.401, 0.8645], ["Al", 0.8738, 0.4347, 0.9379], ["Al", 0.1172, 0.6529, 0.7827], ["Al", 0.5464, 0.2662, 0.9318], ["O", 0.0712, 0.5565, 0.6553], ["O", 0.1935, 0.8976, 0.7432], ["O", 0.8767, 0.16, 0.9633], ["O", 0.6386, 0.8504, 0.963], ["O", 0.1392, 0.5435, 0.8106], ["O", 0.6331, 0.3192, 0.6565], ["Al", 0.0215, 0.2926, 0.9411], ["Al", 0.5449, 0.6889, 0.6706], ["O", 0.8798, 0.679, 0.8618], ["Si", 0.3263, 0.8916, 0.6732], ["O", 0.137, 0.2564, 0.8054], ["O", 0.2907, 0.7711, 0.6982], ["O", 0.4985, 0.5055, 0.9612], ["O", 0.9443, 0.8673, 0.7267], ["Al", 0.2261, 0.2122, 0.9263], ["N", 0.5095, 0.9584, 0.7428], ["N", 0.4698, 0.7668, 0.9121], ["O", 0.3655, 0.661, 0.6554], ["O", 0.7197, 0.7018, 0.9097], ["O", 0.9452, 0.9501, 0.962], ["O", 0.8534, 0.009, 0.6979], ["O", 0.4182, 0.1092, 0.8492], ["O", 0.336, 0.1996, 0.8929], ["O", 0.1391, 0.8619, 0.9592], ["O", 0.1323, 0.4053, 0.7587], ["Al", 0.8221, 0.8955, 0.7835], ["O", 0.3445, 0.9199, 0.815], ["O", 0.1407, 0.9319, 0.8461], ["O", 0.6338, 0.1612, 0.8074], ["N", 0.4456, 0.3334, 0.7019], ["O", 0.597, 0.1641, 0.7014], ["O", 0.732, 0.2324, 0.7534], ["O", 0.4736, 0.1771, 0.7507], ["O", 0.8132, 0.4213, 0.6983], ["Al", 0.0775, 0.3672, 0.7948], ["Si", 0.1605, 0.1553, 0.7842], ["Al", 0.4666, 0.1999, 0.6821], ["Al", 0.5188, 0.0295, 0.8282], ["Al", 0.8721, 0.7976, 0.8867], ["Si", 0.3492, 0.4809, 0.9488], ["O", 0.4407, 0.4737, 0.8584], ["N", 0.0826, 0.6377, 0.8644], ["Al", 0.3229, 0.8477, 0.7396], ["Si", 0.9799, 0.8274, 0.9474], ["O", 0.1654, 0.3137, 0.6579], ["Si", 0.7548, 0.2842, 0.7882], ["Si", 0.0385, 0.7884, 0.7336], ["O", 0.4718, 0.9664, 0.6546], ["O", 0.332, 0.4156, 0.9156], ["N", 0.8337, 0.6465, 0.6556], ["O", 0.5755, 0.8357, 0.697], ["N", 0.8541, 0.9342, 0.8679], ["Al", 0.9955, 0.1562, 0.6755], ["N", 0.0266, 0.0167, 0.6585], ["Al", 0.0487, 0.7555, 0.8423], ["O", 0.0048, 0.455, 0.9622], ["N", 0.341, 0.6667, 0.8546], ["Si", 0.9043, 0.0703, 0.8922]]}, "structure_after_r2scan": {"lattice_angstrom": [[9.567, 5.524, 0.0], [-9.567, 5.524, 0.0], [0.0, 0.0, 45.693]], "sites_fractional": [["Ga", 0.0122, 0.5073, 0.6151], ["Ga", 0.1702, 0.8388, 0.6109], ["Ga", 0.0022, 0.003, 0.6168], ["Ga", 0.168, 0.3319, 0.6158], ["Ga", 0.3381, 0.668, 0.6147], ["Ga", 0.3379, 0.1745, 0.6105], ["Ga", 0.4987, 0.5049, 0.6133], ["Ga", 0.6723, 0.8385, 0.6099], ["Ga", 0.4954, 0.9968, 0.6135], ["Ga", 0.6639, 0.3351, 0.6139], ["Ga", 0.8293, 0.6684, 0.6152], ["Ga", 0.8308, 0.1704, 0.6174], ["N", 0.1742, 0.6718, 0.5993], ["N", 0.3369, 0.0059, 0.5983], ["N", 0.1675, 0.1693, 0.5995], ["N", 0.3285, 0.499, 0.5998], ["N", 0.5006, 0.8347, 0.5993], ["N", 0.5044, 0.3406, 0.5988], ["N", 0.6675, 0.6688, 0.5985], ["N", 0.8398, 0.0099, 0.6004], ["N", 0.6639, 0.1667, 0.6014], ["N", 0.8376, 0.4997, 0.6016], ["N", 0.9982, 0.8351, 0.6], ["N", 0.0011, 0.335, 0.6023], ["Ga", 0.1679, 0.6668, 0.557], ["Ga", 0.3341, 0.0007, 0.5563], ["Ga", 0.1657, 0.1669, 0.5573], ["Ga", 0.332, 0.4994, 0.5574], ["Ga", 0.4991, 0.833, 0.5569], ["Ga", 0.5011, 0.3348, 0.5566], ["Ga", 0.6672, 0.6663, 0.5566], ["Ga", 0.8359, 0.0028, 0.5577], ["Ga", 0.6667, 0.1666, 0.558], ["Ga", 0.8344, 0.5003, 0.5582], ["Ga", 0.9987, 0.8339, 0.5576], ["Ga", 0.0003, 0.3334, 0.5585], ["N", 0.0, 0.5, 0.5432], ["N", 0.1667, 0.8333, 0.5432], ["N", 0.0, 0.0, 0.5432], ["N", 0.1667, 0.3333, 0.5432], ["N", 0.3333, 0.6667, 0.5432], ["N", 0.3333, 0.1667, 0.5432], ["N", 0.5, 0.5, 0.5432], ["N", 0.6667, 0.8333, 0.5432], ["N", 0.5, 0.0, 0.5432], ["N", 0.6667, 0.3333, 0.5432], ["N", 0.8333, 0.6667, 0.5432], ["N", 0.8333, 0.1667, 0.5432], ["Ga", 0.0, 0.5, 0.5004], ["Ga", 0.1667, 0.8333, 0.5004], ["Ga", 0.0, 0.0, 0.5004], ["Ga", 0.1667, 0.3333, 0.5004], ["Ga", 0.3333, 0.6667, 0.5004], ["Ga", 0.3333, 0.1667, 0.5004], ["Ga", 0.5, 0.5, 0.5004], ["Ga", 0.6667, 0.8333, 0.5004], ["Ga", 0.5, 0.0, 0.5004], ["Ga", 0.6667, 0.3333, 0.5004], ["Ga", 0.8333, 0.6667, 0.5004], ["Ga", 0.8333, 0.1667, 0.5004], ["N", 0.1667, 0.6667, 0.4864], ["N", 0.3333, 1.0, 0.4864], ["N", 0.1667, 0.1667, 0.4864], ["N", 0.3333, 0.5, 0.4864], ["N", 0.5, 0.8333, 0.4864], ["N", 0.5, 0.3333, 0.4864], ["N", 0.6667, 0.6667, 0.4864], ["N", 0.8333, 1.0, 0.4864], ["N", 0.6667, 0.1667, 0.4864], ["N", 0.8333, 0.5, 0.4864], ["N", 0.0, 0.8333, 0.4864], ["N", 1.0, 0.3333, 0.4864], ["Ga", 0.1667, 0.6667, 0.4435], ["Ga", 0.3333, 1.0, 0.4435], ["Ga", 0.1667, 0.1667, 0.4435], ["Ga", 0.3333, 0.5, 0.4435], ["Ga", 0.5, 0.8333, 0.4435], ["Ga", 0.5, 0.3333, 0.4435], ["Ga", 0.6667, 0.6667, 0.4435], ["Ga", 0.8333, 1.0, 0.4435], ["Ga", 0.6667, 0.1667, 0.4435], ["Ga", 0.8333, 0.5, 0.4435], ["Ga", 0.0, 0.8333, 0.4435], ["Ga", 1.0, 0.3333, 0.4435], ["N", 0.0, 0.5, 0.4295], ["N", 0.1667, 0.8333, 0.4295], ["N", 0.0, 0.0, 0.4295], ["N", 0.1667, 0.3333, 0.4295], ["N", 0.3333, 0.6667, 0.4295], ["N", 0.3333, 0.1667, 0.4295], ["N", 0.5, 0.5, 0.4295], ["N", 0.6667, 0.8333, 0.4295], ["N", 0.5, 0.0, 0.4295], ["N", 0.6667, 0.3333, 0.4295], ["N", 0.8333, 0.6667, 0.4295], ["N", 0.8333, 0.1667, 0.4295], ["Ga", 0.0, 0.5, 0.3867], ["Ga", 0.1667, 0.8333, 0.3867], ["Ga", 0.0, 0.0, 0.3867], ["Ga", 0.1667, 0.3333, 0.3867], ["Ga", 0.3333, 0.6667, 0.3867], ["Ga", 0.3333, 0.1667, 0.3867], ["Ga", 0.5, 0.5, 0.3867], ["Ga", 0.6667, 0.8333, 0.3867], ["Ga", 0.5, 0.0, 0.3867], ["Ga", 0.6667, 0.3333, 0.3867], ["Ga", 0.8333, 0.6667, 0.3867], ["Ga", 0.8333, 0.1667, 0.3867], ["N", 0.1667, 0.6667, 0.3727], ["N", 0.3333, 1.0, 0.3727], ["N", 0.1667, 0.1667, 0.3727], ["N", 0.3333, 0.5, 0.3727], ["N", 0.5, 0.8333, 0.3727], ["N", 0.5, 0.3333, 0.3727], ["N", 0.6667, 0.6667, 0.3727], ["N", 0.8333, 1.0, 0.3727], ["N", 0.6667, 0.1667, 0.3727], ["N", 0.8333, 0.5, 0.3727], ["N", 0.0, 0.8333, 0.3727], ["N", 1.0, 0.3333, 0.3727], ["H", 0.3333, 1.0, 0.3504], ["H", 0.1667, 0.1667, 0.3504], ["H", 0.3333, 0.5, 0.3504], ["H", 0.5, 0.8333, 0.3504], ["H", 0.6667, 0.6667, 0.3504], ["H", 0.6667, 0.1667, 0.3504], ["H", 0.8333, 0.5, 0.3504], ["H", 0.0, 0.8333, 0.3504], ["H", 1.0, 0.3333, 0.3504], ["Ga", 0.9989, 0.4943, 0.0008], ["Ga", 0.1648, 0.8356, 0.0004], ["Ga", 0.9945, 0.995, 0.0027], ["Ga", 0.1662, 0.3294, 0.0009], ["Ga", 0.3303, 0.6603, 0.003], ["Ga", 0.3354, 0.1655, 0.9935], ["Ga", 0.5012, 0.4979, 0.0019], ["Ga", 0.659, 0.8278, 0.0037], ["Ga", 0.4898, 0.9904, 0.9984], ["Ga", 0.6716, 0.3379, 0.9957], ["Ga", 0.8331, 0.6627, 0.9996], ["Ga", 0.8349, 0.1692, 0.0026], ["N", 0.1653, 0.667, 0.0129], ["N", 0.3305, 0.002, 0.0133], ["N", 0.1672, 0.161, 0.0125], ["N", 0.3326, 0.496, 0.0157], ["N", 0.494, 0.8285, 0.0159], ["N", 0.4997, 0.3287, 0.0121], ["N", 0.6669, 0.6649, 0.0146], ["N", 0.8282, 0.9966, 0.0152], ["N", 0.6616, 0.1631, 0.0117], ["N", 0.8341, 0.4975, 0.0144], ["N", 0.9981, 0.8306, 0.0151], ["N", 0.0023, 0.3313, 0.016], ["Ga", 0.1659, 0.667, 0.0567], ["Ga", 0.3332, 0.0015, 0.0559], ["Ga", 0.1685, 0.1662, 0.056], ["Ga", 0.3334, 0.4992, 0.0577], ["Ga", 0.4991, 0.8337, 0.0578], ["Ga", 0.4997, 0.331, 0.0554], ["Ga", 0.6671, 0.666, 0.0573], ["Ga", 0.833, 1.0, 0.0577], ["Ga", 0.6649, 0.1667, 0.0556], ["Ga", 0.8326, 0.499, 0.0565], ["Ga", 0.9995, 0.8323, 0.0573], ["Ga", 0.0009, 0.3335, 0.0577], ["N", 0.0, 0.5, 0.0708], ["N", 0.1667, 0.8333, 0.0708], ["N", 0.0, 0.0, 0.0708], ["N", 0.1667, 0.3333, 0.0708], ["N", 0.3333, 0.6667, 0.0708], ["N", 0.3333, 0.1667, 0.0708], ["N", 0.5, 0.5, 0.0708], ["N", 0.6667, 0.8333, 0.0708], ["N", 0.5, 0.0, 0.0708], ["N", 0.6667, 0.3333, 0.0708], ["N", 0.8333, 0.6667, 0.0708], ["N", 0.8333, 0.1667, 0.0708], ["Ga", 0.0, 0.5, 0.1137], ["Ga", 0.1667, 0.8333, 0.1137], ["Ga", 0.0, 0.0, 0.1137], ["Ga", 0.1667, 0.3333, 0.1137], ["Ga", 0.3333, 0.6667, 0.1137], ["Ga", 0.3333, 0.1667, 0.1137], ["Ga", 0.5, 0.5, 0.1137], ["Ga", 0.6667, 0.8333, 0.1137], ["Ga", 0.5, 0.0, 0.1137], ["Ga", 0.6667, 0.3333, 0.1137], ["Ga", 0.8333, 0.6667, 0.1137], ["Ga", 0.8333, 0.1667, 0.1137], ["N", 0.1667, 0.6667, 0.1277], ["N", 0.3333, 1.0, 0.1277], ["N", 0.1667, 0.1667, 0.1277], ["N", 0.3333, 0.5, 0.1277], ["N", 0.5, 0.8333, 0.1277], ["N", 0.5, 0.3333, 0.1277], ["N", 0.6667, 0.6667, 0.1277], ["N", 0.8333, 1.0, 0.1277], ["N", 0.6667, 0.1667, 0.1277], ["N", 0.8333, 0.5, 0.1277], ["N", 0.0, 0.8333, 0.1277], ["N", 1.0, 0.3333, 0.1277], ["Ga", 0.1667, 0.6667, 0.1705], ["Ga", 0.3333, 1.0, 0.1705], ["Ga", 0.1667, 0.1667, 0.1705], ["Ga", 0.3333, 0.5, 0.1705], ["Ga", 0.5, 0.8333, 0.1705], ["Ga", 0.5, 0.3333, 0.1705], ["Ga", 0.6667, 0.6667, 0.1705], ["Ga", 0.8333, 1.0, 0.1705], ["Ga", 0.6667, 0.1667, 0.1705], ["Ga", 0.8333, 0.5, 0.1705], ["Ga", 0.0, 0.8333, 0.1705], ["Ga", 1.0, 0.3333, 0.1705], ["N", 0.0, 0.5, 0.1845], ["N", 0.1667, 0.8333, 0.1845], ["N", 0.0, 0.0, 0.1845], ["N", 0.1667, 0.3333, 0.1845], ["N", 0.3333, 0.6667, 0.1845], ["N", 0.3333, 0.1667, 0.1845], ["N", 0.5, 0.5, 0.1845], ["N", 0.6667, 0.8333, 0.1845], ["N", 0.5, 0.0, 0.1845], ["N", 0.6667, 0.3333, 0.1845], ["N", 0.8333, 0.6667, 0.1845], ["N", 0.8333, 0.1667, 0.1845], ["Ga", 0.0, 0.5, 0.2274], ["Ga", 0.1667, 0.8333, 0.2274], ["Ga", 0.0, 0.0, 0.2274], ["Ga", 0.1667, 0.3333, 0.2274], ["Ga", 0.3333, 0.6667, 0.2274], ["Ga", 0.3333, 0.1667, 0.2274], ["Ga", 0.5, 0.5, 0.2274], ["Ga", 0.6667, 0.8333, 0.2274], ["Ga", 0.5, 0.0, 0.2274], ["Ga", 0.6667, 0.3333, 0.2274], ["Ga", 0.8333, 0.6667, 0.2274], ["Ga", 0.8333, 0.1667, 0.2274], ["N", 0.1667, 0.6667, 0.2414], ["N", 0.3333, 1.0, 0.2414], ["N", 0.1667, 0.1667, 0.2414], ["N", 0.3333, 0.5, 0.2414], ["N", 0.5, 0.8333, 0.2414], ["N", 0.5, 0.3333, 0.2414], ["N", 0.6667, 0.6667, 0.2414], ["N", 0.8333, 1.0, 0.2414], ["N", 0.6667, 0.1667, 0.2414], ["N", 0.8333, 0.5, 0.2414], ["N", 0.0, 0.8333, 0.2414], ["N", 1.0, 0.3333, 0.2414], ["H", 0.3333, 1.0, 0.2637], ["H", 0.1667, 0.1667, 0.2637], ["H", 0.3333, 0.5, 0.2637], ["H", 0.5, 0.8333, 0.2637], ["H", 0.6667, 0.6667, 0.2637], ["H", 0.6667, 0.1667, 0.2637], ["H", 0.8333, 0.5, 0.2637], ["H", 0.0, 0.8333, 0.2637], ["H", 1.0, 0.3333, 0.2637], ["Si", 0.7059, 0.9132, 0.8469], ["N", 0.1914, 0.3455, 0.9597], ["O", 0.2524, 0.1101, 0.8016], ["Si", 0.4737, 0.8083, 0.9471], ["O", 0.3375, 0.1768, 0.6512], ["N", 0.9697, 0.6343, 0.7544], ["O", 0.5331, 0.7045, 0.7501], ["Al", 0.7115, 0.9788, 0.6756], ["N", 0.5824, 0.9672, 0.8582], ["Si", 0.577, 0.1393, 0.739], ["O", 0.3603, 0.6409, 0.9608], ["Al", 0.4337, 0.3959, 0.889], ["Al", 0.6665, 0.0901, 0.8904], ["O", 0.011, 0.71, 0.8062], ["O", 0.2438, 0.2326, 0.7537], ["N", 0.8192, 0.1698, 0.6603], ["Al", 0.8502, 0.6133, 0.7847], ["N", 0.0413, 0.1674, 0.9141], ["O", 0.4861, 0.6219, 0.8105], ["Al", 0.3086, 0.9643, 0.9385], ["N", 0.3123, 0.498, 0.7064], ["Al", 0.9499, 0.5368, 0.7191], ["Al", 0.227, 0.5972, 0.6833], ["O", 0.8425, 0.1671, 0.8725], ["O", 0.6734, 0.8432, 0.6499], ["O", 0.8984, 0.3087, 0.7991], ["Al", 0.7438, 0.2742, 0.6788], ["N", 0.497, 0.5148, 0.6537], ["Al", 0.4997, 0.5659, 0.7244], ["Si", 0.1669, 0.5713, 0.847], ["O", 0.0819, 0.4912, 0.7095], ["O", 0.7503, 0.4384, 0.7922], ["Si", 0.4035, 0.0987, 0.8857], ["N", 0.4242, 0.9192, 0.9602], ["O", 0.1003, 0.4114, 0.858], ["O", 0.6071, 0.7475, 0.8599], ["Al", 0.7152, 0.5642, 0.9316], ["Si", 0.2759, 0.022, 0.826], ["Al", 0.6341, 0.8013, 0.9001], ["Al", 0.844, 0.7515, 0.6928], ["Al", 0.8087, 0.994, 0.949], ["O", 0.9998, 0.8646, 0.9128], ["O", 0.7687, 0.9558, 0.7517], ["N", 0.3167, 0.931, 0.898], ["Si", 0.4548, 0.6207, 0.8444], ["Al", 0.6399, 0.5002, 0.6742], ["N", 0.9928, 0.7082, 0.7016], ["Al", 0.4146, 0.2982, 0.741], ["Al", 0.1849, 0.0214, 0.6649], ["O", 0.3175, 0.0259, 0.6914], ["Al", 0.5674, 0.62, 0.7791], ["N", 0.8484, 0.677, 0.9591], ["N", 0.3463, 0.1574, 0.9495], ["O", 0.7614, 0.7159, 0.7839], ["N", 0.6534, 0.6457, 0.6993], ["O", 0.5085, 0.4717, 0.756], ["Al", 0.5965, 0.8735, 0.7362], ["Si", 0.9102, 0.5644, 0.8758], ["Al", 0.0104, 0.6819, 0.6638], ["O", 0.8661, 0.5574, 0.9107], ["N", 0.6967, 0.3731, 0.9548], ["O", 0.7397, 0.9287, 0.8131], ["O", 0.0027, 0.0359, 0.7727], ["Si", 0.1513, 0.4011, 0.7253], ["N", 0.1745, 0.8513, 0.6524], ["Al", 0.941, 0.3454, 0.8744], ["N", 0.5659, 0.1719, 0.9016], ["Al", 0.9336, 0.0344, 0.7325], ["N", 0.7446, 0.9936, 0.9127], ["O", 0.9375, 0.3548, 0.9137], ["O", 0.5738, 0.4271, 0.9114], ["Al", 0.3891, 0.8191, 0.8816], ["O", 0.0582, 0.2316, 0.7141], ["Al", 0.3409, 0.3897, 0.6763], ["O", 0.2587, 0.7124, 0.7616], ["O", 0.8316, 0.4089, 0.8637], ["Al", 0.8705, 0.4374, 0.9374], ["Al", 0.1165, 0.6604, 0.7826], ["Al", 0.5432, 0.2712, 0.9315], ["O", 0.0688, 0.5612, 0.6554], ["O", 0.1907, 0.9042, 0.7432], ["O", 0.8751, 0.1636, 0.9631], ["O", 0.6368, 0.854, 0.9627], ["O", 0.137, 0.5508, 0.8105], ["O", 0.6304, 0.3205, 0.6563], ["Al", 0.0189, 0.297, 0.9406], ["Al", 0.5443, 0.6972, 0.6708], ["O", 0.8781, 0.6858, 0.8615], ["Si", 0.3232, 0.8963, 0.6734], ["O", 0.1369, 0.2648, 0.8053], ["O", 0.2891, 0.7771, 0.6986], ["O", 0.4939, 0.5071, 0.9613], ["O", 0.9421, 0.8729, 0.7263], ["Al", 0.2236, 0.2173, 0.9261], ["N", 0.5073, 0.9681, 0.7435], ["N", 0.467, 0.7698, 0.912], ["O", 0.3633, 0.6668, 0.6556], ["O", 0.7188, 0.7079, 0.9093], ["O", 0.9432, 0.9531, 0.9617], ["O", 0.8549, 0.0186, 0.698], ["O", 0.4151, 0.1155, 0.8491], ["O", 0.3338, 0.2054, 0.893], ["O", 0.1373, 0.8656, 0.9591], ["O", 0.1245, 0.411, 0.7589], ["Al", 0.8235, 0.9068, 0.7834], ["O", 0.3412, 0.9272, 0.8147], ["O", 0.1375, 0.941, 0.8455], ["O", 0.6289, 0.1691, 0.8075], ["N", 0.4483, 0.3401, 0.7006], ["O", 0.5947, 0.1686, 0.7016], ["O", 0.7308, 0.2409, 0.7539], ["O", 0.4745, 0.1902, 0.7507], ["O", 0.8095, 0.4247, 0.6988], ["Al", 0.0737, 0.3735, 0.7952], ["Si", 0.1626, 0.166, 0.7837], ["Al", 0.4642, 0.202, 0.6815], ["Al", 0.5154, 0.0352, 0.8281], ["Al", 0.871, 0.8044, 0.8861], ["Si", 0.3463, 0.4849, 0.9486], ["O", 0.439, 0.4803, 0.8582], ["N", 0.0807, 0.645, 0.8641], ["Al", 0.3212, 0.8557, 0.7399], ["Si", 0.9782, 0.831, 0.9471], ["O", 0.1667, 0.3203, 0.6579], ["Si", 0.7522, 0.2919, 0.7888], ["Si", 0.0358, 0.7935, 0.7337], ["O", 0.4673, 0.9716, 0.6544], ["O", 0.3298, 0.4212, 0.9153], ["N", 0.8288, 0.6487, 0.6562], ["O", 0.5764, 0.8459, 0.6974], ["N", 0.8532, 0.9414, 0.8676], ["Al", 0.9966, 0.1638, 0.6756], ["N", 0.0267, 0.0243, 0.6582], ["Al", 0.0485, 0.7642, 0.8421], ["O", 0.001, 0.4571, 0.9618], ["N", 0.3387, 0.6728, 0.8544], ["Si", 0.9019, 0.0769, 0.8919]]}, "definitions": "The barrier for holes is the channel's valence edge less the insulator's, and that for electrons is the insulator's conduction edge less the channel's. By our own rule, the glass's valence edge passes over one filled level for every 20 anions, which in oxides usually puts it 0.2 to 0.7 eV under the highest, and with nitrogen can put it further. Its conduction edge passes over up to as many empty levels that are spread over fewer than ten atoms.", "run_times": ["r²SCAN and HSE06 on the channel's crystal (4 atoms): 11 s on 16 vCPUs (Intel Xeon).", "melt, quench and vibrations of the glass with PET-MAD, 6 runs (129 atoms): 1,195 to 3,846 s each on 4 vCPUs (AMD EPYC, Intel Xeon).", "r²SCAN relaxation of the glass in the DFT code, 6 runs (129 atoms): 140 to 285 s each on 16 vCPUs (AMD EPYC, Intel Xeon).", "levels of the glass in the DFT code, once with HSE06 and twice with dielectric-dependent PBE0, 6 runs (129 atoms): 256 to 453 s each on 16 vCPUs (AMD EPYC, Intel Xeon).", "melt and quench of the insulator on the channel with PET-MAD, 10 runs (305 atoms): 853 to 3,348 s each on 16 vCPUs (AMD EPYC, Intel Xeon).", "r²SCAN relaxation of the stack in the DFT code, 10 runs (395 atoms): 332 to 582 s each on 16 vCPUs (AMD EPYC, Intel Xeon)."]}